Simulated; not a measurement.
{"formula": "Cs2NpO2Se2", "space_group": "C2/m", "property": "refractive index and optical absorption", "method": {"name": "r²SCAN+rVV10 by independent particles, moved to HSE06's gap, without excitons, local fields, phonons or spin–orbit coupling", "program": "dft", "known_error": "We have no test on magnets, and in our tests on 54 other crystals with direct gaps over 1.2 eV, it missed the refractive index measured below the gap by 3% on average."}, "notes": ["In a magnet one shift for all transitions is crude, and those within an ion's own shell, which colour many such crystals, are missing. With Np, spin–orbit coupling could lower the edge by anything from almost nothing to about 1.2 eV, and no value from this spectrum is corrected for that. If p, d or f levels of Np form a band edge, spin–orbit coupling mixes them, which can brighten a weak or forbidden transition, though not one that parity forbids, and can shrink the spread between polarisations. r²SCAN+rVV10 misplaces the f levels of Np, so the transitions from or to them are unreliable.", "Spin–orbit coupling, which is left out, splits a partly filled f shell, and may change the gap and this spectrum markedly.", "The onsets share the error of HSE06's gap. We have no test on such magnets, and in our tests on four magnetic dioxides of actinides HSE06 missed the measured gap by 0.3 eV on average.", "The remaining notes are on the crystal's structure and ground state.", "A partly filled 5f shell has several states in r²SCAN, and a calculation can end in one that is up to 0.1 eV per atom above the lowest, with another gap and another ranking of the magnetic orders.", "The ground state's moments on neptunium are the spins alone, without the orbital moments that spin–orbit coupling brings. The real moments on neptunium, and their order, may be quite different, or they may vanish.", "r²SCAN puts the filled 5f levels of neptunium too high and the empty ones too low, so the real gap may be much wider than r²SCAN's.", "With spin–orbit coupling a gap in r²SCAN+rVV10 is usually too narrow, so it needn't be nearer the real one than the gap without.", "r²SCAN+rVV10 can choose the wrong magnetic order, or give one to a crystal that really has none."], "values": {"refractive_index_at_long_wavelengths": 2.23, "electronic_permittivity": 5.01, "refractive_index_at_589_nm": 3.08, "refractive_index_at_589_nm_by_polarisation": {"at 17° from a": 2.04, "at 12° from c": 2.6, "along b": 4.59}, "birefringence_at_long_wavelengths": 0.506, "birefringence_at_589_nm": 2.553, "abbe_number": null, "onset_of_direct_absorption_at_1_per_μm_eV": 1.87, "onset_above_band_gap_eV": 0.21, "onset_of_direct_absorption_at_10_per_μm_eV": 2.11, "direct_absorption_at_589_nm_per_μm": 9.6, "efficiency_of_an_ideal_solar_cell_0.5_μm_thick_by_direct_absorption_percent": 24.2}, "structure": {"cell": {"a": 13.637, "b": 4.269, "c": 7.991, "beta": 119.77}, "sites": [["Cs", "4i", 0.1793, 0, 0.7007], ["Np", "2a", 0, 0, 0], ["O", "4i", 0.1467, 0, 0.0637], ["Se", "4i", 0.4594, 0, 0.7385]], "relaxed_in": "r²SCAN+rVV10", "starting_structure": "a calculated one from the Alexandria database"}, "ground_state": {"method": "r²SCAN+rVV10", "program": "dft", "energy_above_hull_meV_per_atom": 105, "magnetic_order": "antiferromagnetic"}, "notes_on_the_results": {"notes": ["Every transition is moved up by 0.66 eV, which makes the least direct gap 1.66 eV, as in HSE06. That is also its band gap.", "The transition across r²SCAN+rVV10's least direct gap is weak: its Kane energy 2|p|²/m is 0.02 eV, as a mean over polarisations. No transition at that point up to 3.0 eV higher has a mean Kane energy of 1 eV.", "Some polarisation reaches 1 per μm at 1.80 eV, and at 2.06 eV all of them do, a spread of 0.26 eV. The first polarisation lies at 16° from c and the last nearly perpendicular to the bc plane, 70° apart.", "Up to 9 eV, the mean ε₂, smoothed by 0.1 eV, has 6 peaks, of which the lowest in energy and the most prominent are 5.0 at 2.2 eV, 3.3 at 3.7 eV, 1.8 at 4.9 eV and 6.1 at 7.5 eV.", "Light of 589 nm lies above the direct gap, so the index there is the real part of a complex one, which we haven't tested and which can change fast with the wavelength. The mean index doesn't rise from 656 nm to 486, where it is 2.69 and 1.98, so it has no Abbe number.", "The mean indices, the absorption, its onsets and the efficiency are from n and k averaged over the three principal polarisations, whose permittivities are the eigenvalues of the complex tensor. The electronic permittivity is the mean of those eigenvalues in the static limit, and so needn't be the mean index squared. At 589 nm the three polarisations have indices of 2.04, 2.60 and 4.59, and coefficients 4πk/λ of 0.97, 7.3 and 20 per μm. The onsets that are given for single polarisations are for linear ones, which needn't be these. Where the polarisations differ much, a real film or powder can be far from their mean, depending on its grains' size and orientation.", "Sunlight (AM1.5G) offers 23.8 mA/cm² above the band gap of 1.66 eV, of which a film 500 nm thick on a mirror, with no reflection at its front, absorbs 19.4. With only the radiative loss of a perfect absorber with that gap, a film's efficiency would be 24.2%."]}, "run_times": {"this_property": ["HSE06 single point with band energies, 2 runs (14 atoms, 3×3×3 k-mesh, bands at 8 k-points, spin-polarised): 17 min each on 16 vCPUs.", "PBEsol+U single point, 2 runs (14 atoms, 8 k-points, spin-polarised): 27 to 38 s each on 4 vCPUs (Intel Xeon).", "PBEsol+U search for the lowest filling of the orbitals (14 atoms, 8 k-points, spin-polarised, light settings): 24 s on 4 vCPUs (Intel Xeon).", "r²SCAN+rVV10 single point with independent-particle optics, 2 runs (14 atoms, 144 k-points, spin-polarised): 2.6 min (1 k-point for the optics, 47 empty bands) and 33 min (96 empty bands, k·p interpolation between the k-points) on 16 vCPUs (Intel Xeon).", "Together these used 19 vCPU-hours."]}}